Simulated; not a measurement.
{"formula": "BiTaS4", "space_group": "C2/m", "property": "one free layer's structure and bands, and the energy to peel it off the crystal", "method": {"name": "r²SCAN+rVV10", "program": "dft", "known_error": "In our tests its exfoliation energies lay within the wide scatter of measurements for three crystals and 35% under the one measurement for a fourth, and of gapless layers only graphene has been compared, whose work function it put 0.3 eV too low."}, "notes": ["The layer's values leave out spin–orbit coupling.", "The shortest contact between the crystal's layers is S–S.", "The layer was relaxed with about 14 Å of vacuum between its images, keeping its symmetry, and wasn't tested for distortions or unstable vibrations. Its cell is converged to about 0.3% by its stress, with any steps made between relaxations in fixed cells.", "The space group and the ground state are the bulk crystal's, as are the sizes of the errors in the later notes, though their warnings about the method hold for the layer too."], "caution": "Some of these results are doubtful; see the notes after them.", "values": {"exfoliation_energy_meV_per_Å2": 17.6, "exfoliation_energy_meV_per_atom": 72, "exfoliation_energy_from_a_better_stacking_meV_per_Å2": 18.2, "layer_band_gap_eV": 0.0, "layer_work_function_eV": 5.77, "layer_magnetic_order": "none", "layer_thickness_between_outermost_nuclei_Å": 2.93, "layer_strain_when_freed_percent": 0.0, "layer_spacing_in_the_crystal_Å": 5.75, "shortest_contact_between_layers_Å": 3.44}, "structure": {"free_layer": {"layer_group_in_its_standard_setting": "p2/m11", "cell": {"a": 3.658, "b": 6.718, "gamma": 90.0}, "columns": ["element", "x", "y", "height_Å"], "atoms": [["Bi", 0.0, 0.0, 0.0], ["Ta", 0.5, 0.5, 0.0], ["S", 0.5, 0.7876, -1.467], ["S", 0.0, 0.3554, -1.399], ["S", 0.0, 0.6446, 1.399], ["S", 0.5, 0.2124, 1.467]], "relaxed_in": "r²SCAN+rVV10"}, "bulk_crystal": {"cell": {"a": 13.141, "b": 3.658, "c": 6.718, "beta": 118.9}, "sites": [["Bi", "2a", 0, 0, 0], ["Ta", "2d", 0, 0.5, 0.5], ["S", "4i", 0.1222, 0, 0.7599], ["S", "4i", 0.3733, 0, 0.6681]], "relaxed_in": "r²SCAN+rVV10", "starting_structure": "a calculated one from the Alexandria database"}}, "ground_state": {"method": "r²SCAN+rVV10", "program": "dft", "energy_above_hull_meV_per_atom": 67, "magnetic_order": "none"}, "notes_on_the_results": {"notes": ["By an estimate from runs of rigid layers, the crystal would gain 0.5 meV/Å² by sliding its layers to another stacking.", "The layer's bands touch or nearly do, so in this method any gap is under 0.05 eV.", "The remaining notes are on the crystal's structure and ground state.", "The ground state's bands, in r²SCAN+rVV10, touch or overlap only slightly, and that functional can close a real gap."]}, "run_times": {"this_property": ["r²SCAN+rVV10 single point, 11 runs (6 atoms): from 10 s (135 k-points, spin-polarised, cell with vacuum) to 24 s (1,620 k-points) on 16 vCPUs (AMD EPYC), summing to 3.5 min.", "r²SCAN+rVV10 single point, 2 runs (6 atoms, cell with vacuum): 9 s (45 k-points) and 14 s (135 k-points) on 4 vCPUs (Intel Xeon).", "r²SCAN+rVV10 relaxation in a fixed cell, 3 runs (6 atoms, 135 k-points, cell with vacuum, 4 steps): 9 to 12 s each on 16 vCPUs (AMD EPYC), summing to 31 s.", "r²SCAN+rVV10 single point with band energies (6 atoms, 45 k-points, bands at 83 k-points, cell with vacuum): 9 s on 16 vCPUs (AMD EPYC).", "r²SCAN+rVV10 single point with band energies (6 atoms, 45 k-points, bands at 10 k-points, cell with vacuum): 10 s on 4 vCPUs (AMD EPYC).", "Together these used 68 vCPU-minutes."]}}